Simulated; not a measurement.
{"formula": "ZrAu4In", "space_group": "Cmmm", "property": "optical response and colour of a metal", "method": {"name": "r²SCAN", "program": "dft", "known_error": "In our tests on 21 metals, its reflectance near 633 nm missed the measured one by 4 percentage points in the median, but by 19 to 28 in copper, TiN and AuAl₂, and in an earlier test by 38 in VN."}, "notes": ["The spectrum is that of independent particles, without local fields or spin–orbit coupling. The free electrons' damping isn't calculated, but taken as 0.1 eV. The transitions between bands are smeared by 0.1 eV, and their lifetimes, which would smooth peaks and dips, are left out.", "A reflectance is a flat surface's at normal incidence, and the colour is that of its mirror reflection in daylight. They and ε are means over polarisations. The film is free-standing and has that mean ε, and the sunlight is AM1.5G. The sphere is far smaller than the wavelength, and a value for a range is a mean over photon energy. The dip is the lowest clear local minimum from 390 to 750 nm, and its place is only rough.", "r²SCAN puts the filled d bands of Au too high, so any transitions from them begin too low, in a true metal by some tenths of an eV.", "The lowest plasmon is taken as the first energy at which ε₁ rises through zero with an ε₂ under 2, or under 5 if that zero is sharp. The strongest peak of energy loss can lie far higher. Over 8 eV ε₁ often grazes zero, so the plasmon can be many eV wide, and another zero could have counted. Its energy hasn't been tested against measurement."], "values": {"unscreened_plasma_energy_of_free_electrons_eV": 4.05, "least_unscreened_plasma_energy_over_polarisations_eV": 3.56, "polarisation_of_plasmon_and_onset": "along c", "lowest_plasmon_eV": 11.54, "interband_onset_eV": null, "reflectance_percent": {"450 nm": 52, "550 nm": 56, "633 nm": 53, "650 nm": 53}, "permittivity_at_633_nm": {"ε1": 7.6, "ε2": 24}, "dip_in_reflectance": {"wavelength_nm": 700, "reflectance_percent": 52}, "interband_ε2": {"0.5 eV": 18, "0.75 eV": 22, "1 eV": 33, "1.25 eV": 33, "1.5 eV": 27, "2 eV": 25, "3 eV": 19, "5 eV": 10}, "colour_CIELAB": {"L*": 79, "a*": -3, "b*": 2, "C*": 4}, "sunlight_absorbed_by_an_opaque_piece_percent": 44, "daylight_through_a_10_nm_film_percent": 17, "width_of_hyperbolic_range_eV": 0.0, "absorption_of_a_small_sphere_in_water_um2_per_um3": {"400 to 700 nm": 11, "700 to 1350 nm": 4.3}, "mean_interband_ε2_from_800_to_2500_nm": 28}, "structure": {"cell": {"a": 5.023, "b": 8.871, "c": 5.024}, "sites": [["Zr", "2a", 0, 0, 0], ["Au", "4i", 0, 0.3313, 0], ["Au", "4j", 0, 0.1652, 0.5], ["In", "2c", 0.5, 0, 0.5]], "relaxed_in": "r²SCAN", "starting_structure": "a calculated one from the Alexandria database"}, "ground_state": {"method": "r²SCAN", "program": "dft", "energy_above_hull_meV_per_atom": 11, "magnetic_order": "none"}, "notes_on_the_results": {"notes": ["The free electrons' plasma energy is 4.05 eV (4.2 along a, 3.6 along b and 4.4 along c). The plasmon is given for light polarised along c, where the crystal conducts best. That polarisation's ε₁ first rises through zero at 0.69 eV, but with an ε₂ of 16 that is too damped to count as a plasmon. The lowest zero that is sharp, or has little loss, is the plasmon at 11.54 eV.", "Up to 8 eV, the mean ε₂ of the transitions between bands has local peaks of 35 at 1.1 eV and 12 at 4.6 eV. For light polarised along c, the ε₂ of the transitions between bands is already over 1 at 0.3 eV, the lowest energy that is looked at, so no onset is given. A clear window, in which it stays under 1 just above the plasmon, is looked for only where the plasmon lies under 5 eV.", "At 633 nm, depending on the polarisation, it reflects 52% along a, 58% along b and 50% along c, a contrast of 9 points by the unrounded values.", "The absorption of a small sphere of it in water has no strong, clear peak between 0.5 and 5 eV, but rises to 52 μm² per μm³ by 5 eV. The sphere's plasmon needs ε₁ near −3.5 and a small ε₂.", "From 4.06 eV to 4.80 eV, ε₁ is negative for one polarisation and positive for another, and that is the widest of several such stretches. But to count as hyperbolic it has to be larger in size than ε₂ in both, and no such range is 0.05 eV wide. Within that stretch it comes nearest at 4.57 eV, where ε is −0.25 + 11i along a, 2.2 + 11i along b and −2.4 + 13i along c."]}, "run_times": {"this_property": ["r²SCAN single point with independent-particle optics (6 atoms, 560 k-points, 280-point k-mesh for the optics, 90 bands, k·p interpolation between the k-points): 32 s on 4 vCPUs (AMD EPYC)."]}}